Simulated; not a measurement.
{"formula": "C10H20O7", "space_group": "P-1", "property": "band gap", "method": {"name": "HSE06, without phonons or spin–orbit coupling, but for the values that name the coupling", "program": "dft", "known_error": "In our tests on crystals of molecules or rare-gas atoms, HSE06's gap was 2 to 4.6 eV narrower than our G₀W₀'s and 3.8 narrower than one measured band gap, though 0.3 above one edge of absorption."}, "notes": ["Coordinates of k are in the reciprocal axes of the conventional cell."], "values": {"band_gap_eV": 6.83, "gap_type": "indirect", "valence_top_at": "zone-boundary point k = (0.5, 0, 0.5)", "conduction_bottom_at": "Γ", "least_direct_gap_eV": 6.87, "least_direct_gap_at": "Γ", "band_gap_with_spin_orbit_eV": 6.83}, "structure": {"cell": {"a": 6.463, "b": 8.888, "c": 10.468, "alpha": 72.44, "beta": 81.74, "gamma": 69.1}, "sites": [["C", "2i", 0.0317, 0.204, 0.0127], ["C", "2i", 0.0528, 0.0191, 0.0531], ["C", "2i", 0.1848, 0.2957, 0.4476], ["C", "2i", 0.1866, 0.1176, 0.4729], ["C", "2i", 0.2091, 0.6813, 0.0087], ["C", "2i", 0.293, 0.9051, 0.0716], ["C", "2i", 0.3181, 0.7203, 0.1096], ["C", "2i", 0.3533, 0.3058, 0.5311], ["C", "2i", 0.4163, 0.8178, 0.4839], ["C", "2i", 0.4177, 0.9963, 0.4543], ["H", "2i", 0.0193, 0.3742, 0.4743], ["H", "2i", 0.0396, 0.5909, 0.7482], ["H", "2i", 0.1007, 0.2293, 0.0906], ["H", "2i", 0.0758, 0.1157, 0.4041], ["H", "2i", 0.0874, 0.7495, 0.253], ["H", "2i", 0.1307, 0.2318, 0.9203], ["H", "2i", 0.1226, 0.076, 0.5749], ["H", "2i", 0.1928, 0.9228, 0.8162], ["H", "2i", 0.217, 0.5501, 0.0454], ["H", "2i", 0.2385, 0.4707, 0.2866], ["H", "2i", 0.2513, 0.4446, 0.7326], ["H", "2i", 0.3049, 0.6434, 0.8322], ["H", "2i", 0.3208, 0.1599, 0.7093], ["H", "2i", 0.3065, 0.8139, 0.4155], ["H", "2i", 0.3619, 0.9313, 0.1488], ["H", "2i", 0.3506, 0.7783, 0.586], ["H", "2i", 0.3886, 0.9327, 0.978], ["H", "2i", 0.3598, 0.4335, 0.4985], ["H", "2i", 0.4396, 0.1617, 0.2807], ["H", "2i", 0.4935, 0.6453, 0.1097], ["O", "2i", 0.0619, 0.0209, 0.8192], ["O", "2i", 0.2005, 0.5517, 0.755], ["O", "2i", 0.2311, 0.6661, 0.2434], ["O", "2i", 0.2336, 0.3551, 0.3071], ["O", "2i", 0.2717, 0.2803, 0.6681], ["O", "2i", 0.3416, 0.7033, 0.8866], ["O", "2i", 0.4966, 0.0403, 0.3165]], "relaxed_in": "r²SCAN+rVV10", "starting_structure": "a measured one from the Crystallography Open Database"}, "ground_state": {"method": "r²SCAN+rVV10", "program": "dft", "energy_above_hull_meV_per_atom": 135, "band_gap_eV": 5.63, "magnetic_order": "none"}, "notes_on_the_results": {"notes": ["Spin–orbit coupling doesn't change the gap in r²SCAN on this structure, and so is taken not to change HSE06's.", "The remaining notes are on the crystal's structure and ground state.", "Its volume ends 7% smaller than in the measured structure from which it began. The calculation leaves out thermal and zero-point expansion."]}, "run_times": {"this_property": ["HSE06 single point with band energies (74 atoms, 12 k-points, bands at 7 k-points): 26 s on 16 vCPUs (Intel Xeon).", "r²SCAN single point, 2 runs (74 atoms): 9 s (24 k-points) and 40 s (90 k-points) on 16 vCPUs (Intel Xeon).", "r²SCAN single point with band energies, 2 runs (74 atoms, 24 k-points): 29 s (bands at 29 k-points) and 42 s (bands at 84 k-points) on 16 vCPUs (Intel Xeon).", "r²SCAN+SOC single point with band energies (74 atoms, 24 k-points, with a search for the band edges over many further k-points): 42 s on 16 vCPUs (Intel Xeon).", "Together these used 50 vCPU-minutes.", "Of these, the runs added for a study of the band edges with spin–orbit coupling (methods run: r²SCAN, r²SCAN+SOC) used 43 vCPU-minutes.", "A calculation may also rest on runs that weren't added for it."]}}